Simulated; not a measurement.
{"formula": "K3Bi2PuTe6", "space_group": "C2/m", "property": "orbital make-up of the electronic states", "method": {"name": "r²SCAN+rVV10, with Löwdin's projections of the states", "program": "our DFT code", "known_error": "In our tests on 61 crystals, our DFT code and VASP agreed within 0.05 eV on a centre and 1 point on a share nine times in ten, but another choice of orbitals often changes a share by 10 to 60% of itself, and typically moves a centre by 0.1 eV, or by 0.3 for an early metal's d and 0.7 for a metal's p."}, "notes": ["Our DFT code projects the states on free atoms' orbitals, made orthogonal by Löwdin's method, and our own script averages over energy, so counts and shares are approximate.", "A shell's centre is the mean energy of the middle 80% of its filled states, over all its element's atoms, and its marks are the means around their 10% and 90% points. Its count includes its share of the bonds, so a formally empty shell has one too.", "In reality the 5f states of Pu are much changed by spin–orbit coupling and by correlation, which are left out, so their figures are only a rough guide.", "The shares of the highest filled and the lowest empty state are means over any states that are degenerate with them. Those within 0.3 eV can differ, since a flatter band nearby can outweigh that state.", "The rest of the states lies in shells that aren't named, such as most elements' outer s, or in no orbital, as between the atoms. Most metals' empty p shells aren't projected on, so their neighbours' counts and shares take in part of that weight.", "The d shell of Pu is wide enough to take in part of the neighbours' states, so its weight in the filled states can be too high.", "These states are calculated without spin–orbit coupling, which would split Bi 6p and Te 5p, and could mix or swap the make-up of the band edges.", "The remaining notes are on the crystal's structure and ground state.", "A partly filled 5f shell has several states in r²SCAN, and a calculation can end in one that is up to 0.1 eV per atom above the lowest, with another gap and another ranking of the magnetic orders.", "The ground state's band edges weren't searched for again with spin–orbit coupling, so its gap with that may be too wide. The ground state's two gaps alone don't show whether spin–orbit coupling has inverted the bands.", "With moments on an open 5f shell, the gap in r²SCAN+rVV10 was typically one to two thirds of HSE06's in our tests, both without spin–orbit coupling, which may narrow them.", "With spin–orbit coupling a gap in r²SCAN+rVV10 is usually too narrow, unless the bands are inverted, so it needn't be nearer the real one than the gap without.", "r²SCAN+rVV10 can choose the wrong magnetic order, or give one to a crystal that really has none."], "caution": "The crystal's structure or ground state is in some doubt; see the notes after the results.", "structure": {"cell": {"a": 7.889, "b": 13.661, "c": 8.547, "beta": 108.01}, "sites": [["K", "2a", 0, 0, 0], ["K", "4g", 0, 0.3323, 0], ["Bi", "4h", 0, 0.1667, 0.5], ["Pu", "2d", 0, 0.5, 0.5], ["Te", "4i", 0.2372, 0, 0.7167], ["Te", "8j", 0.2387, 0.3329, 0.7142]], "relaxed_in": "r²SCAN+rVV10", "starting_structure": "a calculated one from the Alexandria database"}, "values": {"filled_shells": {"K 3p": {"electrons_per_atom": 6.0, "centre_eV": -13.93, "lower_mark_eV": -14.0, "upper_mark_eV": -13.9}, "Bi 6s": {"electrons_per_atom": 2.0, "centre_eV": -10.48, "lower_mark_eV": -12.3, "upper_mark_eV": -4.1}, "Bi 6p": {"electrons_per_atom": 2.4, "centre_eV": null, "lower_mark_eV": null, "upper_mark_eV": -2.1}, "Pu 6d": {"electrons_per_atom": 2.1, "centre_eV": null, "lower_mark_eV": null, "upper_mark_eV": -1.0}, "Pu 5f": {"electrons_per_atom": 5.3, "centre_eV": -0.54, "lower_mark_eV": -1.4, "upper_mark_eV": 0.0}, "Te 5s": {"electrons_per_atom": 1.8, "centre_eV": -10.17, "lower_mark_eV": -11.4, "upper_mark_eV": -8.5}, "Te 5p": {"electrons_per_atom": 4.7, "centre_eV": -1.69, "lower_mark_eV": -3.4, "upper_mark_eV": -0.7}}, "shares_within_0.3_eV_of_the_valence_band_top_percent": {"Pu 5f": 76, "Te 5p": 21, "Bi 6p": 1, "Bi 6s": 1, "the rest": 1}, "shares_within_0.3_eV_of_the_conduction_band_bottom_percent": {"Pu 5f": 86, "Te 5p": 10, "Bi 6p": 1, "the rest": 2}, "shares_of_the_highest_filled_state_percent": {"Pu 5f": 99, "Te 5p": 1}, "shares_of_the_lowest_empty_state_percent": {"Pu 5f": 87, "Te 5p": 9, "Bi 6p": 2, "the rest": 2}}, "ground_state": {"method": "r²SCAN+rVV10", "program": "our DFT code", "energy_above_hull_meV_per_atom": 3, "magnetic_order": "antiferromagnetic"}, "notes_on_the_results": {"notes": ["Part of Bi 6p lies far down, among the s bands, which pull its lower mark down to −8.4 eV, and can pull its centre too, which comes out at −3.41 eV, so neither is given as a value.", "Part of Pu 6d lies far down, among the s bands, which pull its lower mark down to −10.6 eV, and can pull its centre too, which comes out at −3.43 eV, so neither is given as a value.", "Energies are from the valence-band top, and states are counted down to −12 eV, or −17 for K 3p, Bi 6s, Bi 6p, Pu 6d, Te 5s and Te 5p. A shell may have gaps between its marks, so its centre is a mean and needn't be a level. Weight in a distant band can pull a mark far out, and the centre too.", "The highest energy at which K 3p holds most of the states is −13.87 eV, and the next band begins 1.30 eV above that.", "The remaining notes are on the crystal's structure and ground state.", "The ground state's moments on plutonium are the spins alone, without the orbital moments that spin–orbit coupling brings. The real moments on plutonium, and their order, may be quite different, or they may vanish."]}, "run_times": {"this_property": ["Our DFT code, r²SCAN+rVV10 single point with density of states (24 atoms, 36 k-points, 252-point k-mesh for the density of states, spin-polarised): 12 min on 16 vCPUs (Intel Xeon)."]}}